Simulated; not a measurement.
{"formula": "AgBiSnS3", "space_group": "P2_1/m", "property": "Seebeck coefficient against doping and temperature", "of": {"carriers": "holes"}, "method": {"name": "Boltzmann equation at a constant relaxation time, on r²SCAN's bands with spin–orbit coupling and without rVV10", "program": "The DFT code and BoltzTraP2 26.3.1", "known_error": "In our tests on 18 doped crystals with gaps under 1 eV in r²SCAN, it missed 76 measured coefficients by 24 μV/K in the median, and nine in ten by under 100. Our checks add no k-points between the lines that a note describes, so a value can occasionally be off by several times what they show, above all where many bands cross near an edge, as in a supercell."}, "notes": ["Each mass is that of one parabolic band with as many holes and the same conductivity or Seebeck coefficient. Those are of the holes alone, and count the undoped crystal's own among them.", "The values without an axis are for grains of all orientations side by side. In so low a symmetry the axes are the conductivity's principal ones, which are found anew at each doping and temperature.", "While one sign of carrier conducts, the coefficient depends on how the relaxation time changes with energy, and not on its length. The second set of values has scattering in proportion to the density of states, which in doped crystals missed measurements by more, nearly always falling short, and sometimes had the wrong sign.", "The highest power factor is sought among the dopings of 10¹⁷ to 10²¹ per cm³ that give the coefficient the carriers' own sign, and leave the Fermi level within 0.5 eV of the gap.", "Doping only moves the Fermi level in the static crystal's bands, which is crude at 10²¹ per cm³. Phonon drag and polarons are left out, and whether the crystal can be so doped or so heated isn't calculated.", "The remaining notes are on the crystal's structure and ground state.", "r²SCAN+rVV10 puts Cu's and Ag's filled d levels too high, so such a compound's gap is typically 0.6 to 1.1 eV too narrow, and can close.", "With spin–orbit coupling a gap in r²SCAN+rVV10 is usually too narrow, so it needn't be nearer the real one than the gap without."], "caution": "Some of these results are doubtful; see the notes after them.", "structure": {"cell": {"a": 8.825, "b": 3.921, "c": 8.514, "beta": 98.43}, "sites": [["Ag", "2e", 0.1026, 0.25, 0.0695], ["Bi", "2e", 0.6408, 0.25, 0.6802], ["Sn", "2e", 0.7696, 0.25, 0.2168], ["S", "2e", 0.336, 0.25, 0.581], ["S", "2e", 0.3904, 0.25, 0.1118], ["S", "2e", 0.9998, 0.25, 0.7562]], "relaxed_in": "r²SCAN+rVV10", "starting_structure": "a calculated one from the Alexandria database"}, "values": {"net_doping_per_cm3": [1e+18, 1e+19, 1e+20, 1e+21], "seebeck_coefficient_microvolt_per_K": {"300 K": [510, 314, 142, 47], "600 K": [619, 422, 234, 86], "900 K": [312, 479, 294, 128]}, "seebeck_coefficient_with_scattering_by_density_of_states_microvolt_per_K": {"300 K": [448, 253, 81, -2], "600 K": [542, 346, 156, 23], "900 K": [325, 401, 214, 55]}, "seebeck_coefficient_by_axis_microvolt_per_K": {"best conducting": {"300 K": [500, 304, 133, 54], "600 K": [615, 418, 232, 87], "900 K": [412, 479, 291, 123]}, "second": {"300 K": [528, 332, 155, 32], "600 K": [624, 427, 235, 79], "900 K": [168, 476, 294, 130]}, "third": {"300 K": [525, 329, 150, 46], "600 K": [627, 430, 240, 96], "900 K": [268, 488, 305, 143]}}, "conductivity_over_relaxation_time_1e18_per_ohm_m_s": {"300 K": [0.049, 0.48, 4.2, 25], "600 K": [0.035, 0.35, 3.3, 22], "900 K": [0.048, 0.27, 2.6, 19]}, "conductivity_over_relaxation_time_by_axis_1e18_per_ohm_m_s": {"best conducting": {"300 K": [0.092, 0.9, 7.5, 45], "600 K": [0.063, 0.62, 5.7, 38], "900 K": [0.076, 0.47, 4.4, 33]}, "second": {"300 K": [0.037, 0.37, 3.6, 21], "600 K": [0.03, 0.3, 2.8, 18], "900 K": [0.047, 0.23, 2.2, 16]}, "third": {"300 K": [0.017, 0.17, 1.6, 9.8], "600 K": [0.014, 0.14, 1.3, 8.8], "900 K": [0.02, 0.11, 1.0, 8.1]}}, "undoped_seebeck_coefficient_microvolt_per_K": {"600 K": -39, "900 K": -77}, "undoped_seebeck_coefficient_with_scattering_by_density_of_states_microvolt_per_K": {"600 K": 95, "900 K": 11}, "undoped_seebeck_coefficient_by_axis_microvolt_per_K": {"best conducting": {"600 K": 198, "900 K": 80}, "second": {"600 K": -334, "900 K": -250}, "third": {"600 K": -12, "900 K": -124}}, "undoped_conductivity_over_relaxation_time_1e18_per_ohm_m_s": {"600 K": 0.0011, "900 K": 0.041}, "undoped_conductivity_over_relaxation_time_by_axis_1e18_per_ohm_m_s": {"best conducting": {"600 K": 0.0016, "900 K": 0.057}, "second": {"600 K": 0.0013, "900 K": 0.047}, "third": {"600 K": 0.00045, "900 K": 0.018}}, "undoped_carriers_of_each_sign_per_cm3": {"600 K": 1.5e+16, "900 K": 6.9e+17}, "fermi_level_below_the_valence_band_top_eV": {"300 K": [-0.09, -0.03, 0.05, 0.2], "600 K": [-0.25, -0.13, 0.0, 0.18], "900 K": [-0.41, -0.26, -0.07, 0.15]}, "conductivity_mass_in_electron_masses": {"300 K": [0.58, 0.59, 0.66, 1.1], "600 K": [0.79, 0.8, 0.86, 1.3], "900 K": [1.1, 1.1, 1.1, 1.5]}, "seebeck_mass_in_electron_masses": {"300 K": [1.1, 1.1, 1.2, 1.6], "600 K": [1.3, 1.3, 1.4, 1.5], "900 K": [1.5, 1.5, 1.5, 1.6]}, "highest_power_factor_over_relaxation_time_1e10_W_per_m_K2_s": {"300 K": 8.5, "600 K": 21, "900 K": 33}, "doping_at_that_power_factor_per_cm3": {"300 K": 1e+20, "600 K": 3e+20, "900 K": 6e+20}, "seebeck_coefficient_at_that_power_factor_microvolt_per_K": {"300 K": 135, "600 K": 153, "900 K": 164}, "gap_of_these_bands_eV": 0.94}, "ground_state": {"method": "r²SCAN+rVV10", "program": "dft", "energy_above_hull_meV_per_atom": 111, "magnetic_order": "none"}, "notes_on_the_results": {"notes": ["The undoped crystal's own electrons and holes change the coefficient by 10 μV/K or more up to 10¹⁸ per cm³ at 900 K, and the second set's often at heavier doping and lower temperature too. Those values hang on the gap, and on giving electrons and holes the same relaxation time. r²SCAN usually makes a gap too narrow. HSE06 gives these bands a gap of 1.23 eV.", "The bands have a gap of 0.94 eV, against a gap of 1.20 eV without spin–orbit coupling.", "Within 0.3 eV of their top, the valence bands have maxima at a point near k = (0.5, 0.07, 0) (2 valleys), at a point near k = (0, 0.2, 0.5) (2 valleys, 0.17 eV lower) and at a point near k = (0.5, 0.28, 0) (2 valleys, 0.27 eV lower). Here k is in the reciprocal axes of the conventional cell. Valleys with a barrier of under 15 meV between them count as one. Where two bands cross, the interpolation can make the crossing look like a valley.", "The sums count the calculated bands' states within 1.2 eV of the band edges, with BoltzTraP2's limit on the Fermi function's argument (fd._FD_XMAX) set to 60. For the second set, our script finds the mean squared velocity at each energy in bins of 0.005 meV, on up to eight randomly shifted k-meshes.", "BoltzTraP2 interpolated the bands from 1,477 k-points that symmetry leaves distinct, and misses further points near the edges by about 1 meV. The crystal's lattice planes lie up to 8.7 Å apart, so each k-point near a band edge was put on a line of 12 across the zone, at right angles to those planes. As a check, the sums were repeated with lines of half as many, and with a Fourier series that is smoother from one line to the next, each time with other random shifts. That changes the given tables of Seebeck coefficients and conductivities by 2% or less, with a coefficient's size taken as at least 86 μV/K and at most 500.", "The undoped values hang on the gap, and the coefficient above all on the assumption that electrons and holes have the same relaxation time. At 600 and 900 K the two sets disagree even in its sign, so the bands alone don't settle it. At 600 K they hold only for a perfect crystal, since a real one's defects can outnumber so few carriers. At 300 K so few carriers cross the gap that they aren't given."]}, "run_times": {"this_property": ["r²SCAN single point, 2 runs (12 atoms): 10 s (36 k-points) and 26 s (150 k-points) on 4 vCPUs (AMD EPYC).", "r²SCAN single point with band energies (12 atoms, 36 k-points, bands at 93 k-points): 12 s on 16 vCPUs (AMD EPYC).", "r²SCAN single point with band energies, 3 runs (12 atoms, 36 k-points): from 12 s (bands at 15 k-points) to 20 s (bands at 31 k-points) on 4 vCPUs (AMD EPYC), summing to 48 s.", "r²SCAN+SOC single point with band energies, 3 runs (12 atoms, 36 k-points): from 30 s (bands at 48 k-points) to 2.3 min (bands at 267 k-points) on 16 vCPUs (Intel Xeon), summing to 4.9 min.", "r²SCAN+SOC single point with band energies, 4 runs (12 atoms, 36 k-points, bands at 241 k-points): 2.8 to 5.7 min each on 16 vCPUs (Intel Xeon), summing to 16 min.", "BoltzTraP2, band interpolation and Boltzmann transport, 3 runs (12 atoms, 10 bands): from 19 s to 25 s (both of those: 1,477 irreducible k-points) on 4 vCPUs (AMD EPYC), summing to 65 s.", "BoltzTraP2, band interpolation and search for valleys (12 atoms, 10 bands, 519 irreducible k-points): 6 s on 4 vCPUs (Intel Xeon).", "Together these used 5.9 vCPU-hours."]}}